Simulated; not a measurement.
{"formula": "RbNdW2O8", "space_group": "C2/c", "property": "dielectric response", "method": {"name": "r²SCAN perturbation theory, at 0 K", "program": "our DFT code", "known_error": "In our tests against measurements, in r²SCAN, electronic permittivities under 5, in transition metals' compounds, were typically 10% off (4 crystals), and static ones under 20 were 4% off (85, mostly measured at room temperature); in oxides with 4f in the core, three electronic ones were within 7% and four static ones under 30 were 1 to 22% off."}, "notes": ["The indices and the reflectance, at normal incidence, hold well below the gap and above the vibrations, and the polarisability is by Clausius and Mossotti's relation. A single permittivity is a mean over directions, and the single index and the reflectance follow from the mean electronic permittivity. The principal indices are listed lowest first, and the birefringence is their spread.", "Tensors have x along a and y in the plane of a and b, and a Born tensor is that of the atom at its site's listed position, with a row for each direction of the field. An element's sites are numbered in the structure's order.", "The listed frequencies are harmonic, at Γ and transverse, with each degenerate set given once. Stability away from Γ wasn't calculated.", "The values leave out spin–orbit coupling.", "The remaining notes are on the crystal's structure and ground state.", "Nd is calculated as trivalent, with its 4f electrons held in the core, so their moment and levels are left out. Its PAW file is pslibrary's, regenerated with an added f projector that was set by agreement with VASP.", "The gap in r²SCAN is usually too narrow, but the 4f levels that are left out, above all Pr's and Tb's, can really lie inside a wide gap, and make the real one narrower still.", "The ground state's values with spin–orbit coupling are our DFT code's without it, plus the changes that VASP finds in r²SCAN, since our DFT code can't add it with our PAW files that hold 4f electrons in the core."], "structure": {"cell": {"a": 10.822, "b": 10.681, "c": 7.685, "beta": 130.58}, "sites": [["Rb", "4e", 0, 0.1974, 0.25], ["Nd", "4e", 0, 0.7729, 0.25], ["W", "8f", 0.1921, 0.4992, 0.7325], ["O", "8f", 0.0249, 0.3947, 0.9757], ["O", "8f", 0.132, 0.0751, 0.6926], ["O", "8f", 0.1869, 0.4302, 0.4366], ["O", "8f", 0.2326, 0.1563, 0.137]], "relaxed_in": "r²SCAN", "starting_structure": "a calculated one from the Materials Project"}, "values": {"static_permittivity": 11.7, "electronic_permittivity": 4.01, "ionic_permittivity": 7.69, "refractive_index": 2.0, "principal_refractive_indices": [1.978, 2.011, 2.022], "birefringence": 0.044, "reflectance_below_the_gap": 0.112, "electronic_polarisability_Å3_per_formula_unit": 20.2, "static_permittivity_tensor": [[12.6, 0, -0.5], [0, 11.3, 0], [-0.5, 0, 11.2]], "electronic_permittivity_tensor": [[4.06, 0, -0.02], [0, 3.91, 0], [-0.02, 0, 4.08]], "born_charges_e": [{"site": "Rb", "mean": 1.3, "tensor": [[1.2, 0, 0.09], [0, 1.47, 0], [0.11, 0, 1.23]]}, {"site": "Nd", "mean": 4.77, "tensor": [[4.5, 0, -0.14], [0, 5.52, 0], [-0.03, 0, 4.27]]}, {"site": "W", "mean": 5.65, "tensor": [[6.03, -0.18, -0.15], [0.47, 4.94, -0.52], [-0.17, -0.34, 5.96]]}, {"site": "O1", "mean": -2.39, "tensor": [[-1.85, 0.32, -0.72], [0.39, -2.37, -0.78], [-0.56, -0.83, -2.95]]}, {"site": "O2", "mean": -2.16, "tensor": [[-3.45, 1.54, -0.35], [1.5, -1.85, 0.22], [-0.44, 0.35, -1.18]]}, {"site": "O3", "mean": -1.95, "tensor": [[-2.24, -0.52, 1.51], [-0.26, -1.11, 0.28], [1.41, 0.55, -2.49]]}, {"site": "O4", "mean": -2.19, "tensor": [[-1.35, 0.25, -0.26], [0.05, -3.1, 1.2], [-0.28, 1.37, -2.1]]}], "infrared_active_frequencies_cm-1": [85, 86, 93, 95, 111, 130, 130, 153, 177, 183, 188, 218, 259, 279, 292, 311, 321, 340, 363, 373, 394, 410, 425, 430, 447, 602, 617, 736, 755, 763, 829, 877, 927], "permittivity_that_each_adds": [0.05, 0.04, 0.16, 0.46, 0.09, 0.37, 1.11, 0.15, 0.06, 0.33, 0.98, 0.0, 0.71, 0.03, 0.01, 0.26, 0.03, 0.13, 0.03, 0.58, 0.01, 0.22, 0.01, 0.0, 0.29, 0.51, 0.31, 0.05, 0.13, 0.43, 0.03, 0.07, 0.02], "other_optical_frequencies_cm-1": [73, 81, 81, 94, 94, 115, 119, 126, 147, 164, 171, 192, 202, 210, 235, 250, 267, 272, 297, 312, 342, 345, 369, 398, 408, 437, 522, 525, 674, 675, 739, 745, 775, 808, 900, 940], "highest_polar_longitudinal_frequency_cm-1": 942}, "ground_state": {"method": "r²SCAN", "program": "our DFT code", "energy_above_hull_meV_per_atom": 0, "magnetic_order_without_4f_moments": "none"}, "notes_on_the_results": {"notes": ["Of the 7.69 that the ions add to the mean permittivity, 1.11 comes from the vibration at 130 cm⁻¹ (kinetic energy 60% Nd, 21% W and 11% O), 0.98 from that at 188 cm⁻¹ (53% Nd, 30% W and 16% O) and 0.71 from that at 259 cm⁻¹ (90% O). The lowest vibration that adds 0.1 or more is at 93 cm⁻¹ (81% Rb), and adds 0.16. The polar vibrations' mean frequency, weighted by what each adds and taken over inverse squares, is 179 cm⁻¹.", "The lowest optical vibration's kinetic energy is 54% Rb, 29% W and 10% Nd, and the highest one's 96% O.", "The structure's symmetry forbids piezoelectricity."]}, "run_times": {"this_property": ["Our DFT code, r²SCAN DFPT Γ-point phonons, permittivity and Born charges with their ground state (24 atoms, 3×3×3 k-mesh, 4×4×4 k-mesh for the field's response in a reduced basis): 14 min on 16 vCPUs (Intel Xeon)."]}}